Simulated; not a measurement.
{"formula": "BaCa2Ag", "space_group": "Cmcm", "property": "plasma frequency and Fermi velocity", "method": {"name": "r²SCAN", "program": "The DFT code and BoltzTraP2 26.3.1", "known_error": "In our tests on 28 metals, its plasma frequencies missed the measured ones by 13% in the median and were mostly too high, most of all in the magnets Fe and FeSn, at 1.7 and 2.6 times the measured."}, "notes": ["BoltzTraP2 interpolated the bands from 308 irreducible k-points. The sums over the Fermi surface are at 300 K, without spin–orbit coupling. The plasma frequency is Drude's, unscreened. All electrons are taken to have one mean free path λ, which isn't calculated. Correlations that make electrons heavier are left out.", "These are the figures of the magnetic order that is given, and can change much with that order."], "caution": "The crystal's structure or ground state is in some doubt; see the notes after the results.", "values": {"plasma_frequency_eV": 2.72, "rms_fermi_velocity_1e5_m_per_s": 3.53, "resistivity_times_mean_free_path_1e-16_ohm_m2": 25.0, "lowest_plasma_frequency_eV": 2.54, "highest_plasma_frequency_eV": 2.97, "resistivity_times_mean_free_path_along_best_axis_1e-16_ohm_m2": 21.0, "resistivity_times_mean_free_path_along_worst_axis_1e-16_ohm_m2": 27.9, "spin_polarisation_of_current_percent": 7}, "structure": {"cell": {"a": 4.652, "b": 13.132, "c": 10.234}, "sites": [["Ba", "4c", 0, 0.0617, 0.25], ["Ca", "8f", 0, 0.3482, 0.0627], ["Ag", "4c", 0, 0.7635, 0.25]], "relaxed_in": "r²SCAN", "starting_structure": "a calculated one from the Alexandria database"}, "ground_state": {"method": "r²SCAN", "program": "dft", "energy_above_hull_meV_per_atom": 34, "magnetic_order": "ferromagnetic", "kind_of_order_is_decided_in_this_method": false}, "notes_on_the_results": {"notes": ["The plasma frequency is 2.97 eV along c, 2.62 along a and 2.54 along b, with a root mean square of 2.72.", "The resistivity times λ is 21.0 × 10⁻¹⁶ Ω m² along c, 27.4 along b and 27.9 along a, with a harmonic mean of 25.0.", "The mean plasma frequency is 1.99 eV for the majority spin and 1.85 eV for the minority spin, which add in squares. In these sums the two spins have 0.47 and 0.42 states per eV and atom, with root-mean-square velocities of 3.56 and 3.49 × 10⁵ m/s. With one relaxation time, the current's spin polarisation is 7%, in favour of the majority spin.", "The remaining notes are on the crystal's structure and ground state.", "The magnetic order is undecided, since no order with opposed spins was tried. DFT often gives a metal weak moments that the real one lacks, so this one's may not be real."]}, "run_times": {"this_property": ["r²SCAN single point with band energies, 5 runs (8 atoms, 288 k-points, spin-polarised): from 34 s (bands at 52 k-points) to 55 s (bands at 320 k-points) on 16 vCPUs (AMD EPYC), summing to 3.6 min.", "BoltzTraP2, band interpolation and Boltzmann transport, 3 runs (8 atoms, 16 bands): from 3 s (144 irreducible k-points) to 5 s (52 irreducible k-points) on 4 vCPUs (AMD EPYC), summing to 12 s.", "Together these used 59 vCPU-minutes."]}}